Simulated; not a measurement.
{"formula": "Bi14O16(SeO4)5", "space_group": "C2", "property": "point defect", "of": {"defect": "Pb on Bi's site", "site": ["Bi", "4c", 0.2441, 0, 0.8178]}, "method": {"name": "DD-RSH-CAM supercell at one k-point, with the atoms held where r²SCAN left them after a search in PBEsol, and corrected for its size", "program": "VASP 6.6.1, with our DFT code for the band gap and the permittivities, and pydefect 0.10.1 for the correction", "known_error": "Four deep acceptors' levels were 0.4 to 1.2 eV deeper than measured."}, "notes": ["VASP then ran DD-RSH-CAM on six of the defect's structures and on the perfect cell, with the atoms held. Those are the states that were stable in r²SCAN or might become so, and the hybrid hasn't tested any other charge. The valence-band top is the perfect cell's highest level, moved by r²SCAN's step from its k-point to the true top, and the gap of 4.7 eV is DD-RSH-CAM's by our DFT code. These values leave out spin–orbit coupling, which narrows the ground state's gap by 0.38 eV. DD-RSH-CAM's share of exact exchange falls from 100% at short range to 20% at long range, which is the inverse of the crystal's electronic permittivity, and is half way between at 0.4 Å.", "Spin–orbit coupling is left out, and could move a level in the 6p shell of Pb by half an eV or more, though hardly one in its 6s shell.", "Each charge's spin was chosen at a k-point that splits degenerate levels, and in PBEsol unless another came close there, so a higher one may be the true one. Only the nearest neighbours are listed, so longer bonds may be left out.", "In our tests on nine oxides of Zn, Cd or main-group metals, DD-RSH-CAM's gap was always wider than the measured one, by 0.7 eV on average. So this gap may be too wide, and levels may lie nearer one edge or both than is given.", "The remaining notes are on the crystal's structure and ground state.", "With spin–orbit coupling a gap in r²SCAN is usually too narrow, so it needn't be nearer the real one than the gap without."], "caution": "Some of these results are doubtful; see the notes after them.", "structure": {"cell": {"a": 35.095, "b": 5.72, "c": 8.316, "beta": 101.44}, "sites": [["Bi", "4c", 0.0262, 0.0028, 0.3217], ["Bi", "4c", 0.0513, 0.499, 0.6129], ["Bi", "4c", 0.1021, 0.4945, 0.2621], ["Bi", "4c", 0.1314, 0.9895, 0.5538], ["Bi", "4c", 0.1788, 0.0031, 0.2172], ["Bi", "4c", 0.2107, 0.5707, 0.5323], ["Bi", "4c", 0.2441, 0, 0.8178], ["Se", "2a", 0, 0.4949, 0], ["Se", "4c", 0.0796, 0.0038, 0.938], ["Se", "4c", 0.1682, 0.5238, 0.893], ["O", "2b", 0, 0.2317, 0.5], ["O", "2b", 0, 0.7249, 0.5], ["O", "4c", 0.0132, 0.3366, 0.8538], ["O", "4c", 0.0356, 0.6575, 0.1016], ["O", "4c", 0.0443, 0.8658, 0.8116], ["O", "4c", 0.0669, 0.1319, 0.0991], ["O", "4c", 0.0732, 0.2731, 0.4307], ["O", "4c", 0.0778, 0.7592, 0.4444], ["O", "4c", 0.0967, 0.1939, 0.823], ["O", "4c", 0.1139, 0.8183, 0.0203], ["O", "4c", 0.1344, 0.5819, 0.7304], ["O", "4c", 0.1479, 0.2227, 0.3695], ["O", "4c", 0.1519, 0.7395, 0.3828], ["O", "4c", 0.1575, 0.4089, 0.0602], ["O", "4c", 0.1938, 0.7643, 0.9525], ["O", "4c", 0.1997, 0.9244, 0.6181], ["O", "4c", 0.1992, 0.3426, 0.8296], ["O", "4c", 0.2295, 0.7376, 0.3308], ["O", "4c", 0.232, 0.2197, 0.3066]], "relaxed_in": "r²SCAN", "starting_structure": "a guess, made by putting other elements into another crystal's structure, and relaxing or resizing it with learned potentials"}, "values": {"host_band_gap_eV": 4.74, "stable_charges": [3, 2, -1], "transition_levels": [{"charges": "+3/+2", "above_valence_band_eV": 0.84, "below_conduction_band_eV": 3.9}, {"charges": "+2/-1", "above_valence_band_eV": 1.72, "below_conduction_band_eV": 3.02}]}, "ground_state": {"method": "r²SCAN", "program": "our DFT code", "energy_above_hull_meV_per_atom": 0, "magnetic_order": "none"}, "notes_on_the_results": {"notes": ["Charges from +3 to −1 were calculated, in a supercell of 110 atoms whose images lie 10.1 Å apart. There, at one mean-value k-point, away from Γ, VASP relaxed 19 defect structures with PBEsol, and then, with r²SCAN, the best at each charge that the defect held. A relaxation stops, often at its first step in the second functional, once it is predicted to gain under 4 meV more in the first or 8 meV in the second, and that gain is counted. One that runs out of steps may have up to 50 meV left. The size correction (after Kumagai and Oba) uses a static permittivity of 22 to 47 by axis. Of three sites it is on the one that is lowest at a charge of −1, by 0.12 and 0.13 eV in PBEsol. Its other charges were started only there, and on another site its levels may differ. Of the seven sites that Bi has, only three were calculated.", "As the Fermi level rises through the gap, the defect's charge goes from +3 to +2, then −1. (+3/+2) lies 0.84 eV above the valence-band top and 3.90 eV below the conduction-band bottom. (+2/−1) lies 1.72 eV above the valence-band top and 3.02 eV below the conduction-band bottom. It takes more than one electron at once (negative U), and there the charge +1 lies 0.13 eV higher and 0 lies 0.54 eV higher.", "Counting from the valence-band top, the study from r²SCAN's energies, in HSE06's gap of 3.9 eV, has (+3/+2) at 0.66 eV; (+2/−1) at 1.01 eV. That puts (+3/+2) 3.20 eV and (+2/−1) 2.85 eV below HSE06's conduction-band bottom.", "At a charge of −1, it has 5 O at 2.22 to 2.70 Å, where Bi had 5 O at 2.09 to 2.64 Å. At a charge of +2, with one unpaired electron and 93% of the atoms' spin on two O, it has 6 O at 2.30 to 2.71 Å, where Bi had 5 O at 2.09 to 2.64 Å, and lies 0.7 Å off the site, and one O atom has moved 1.3 Å off its site, and two O have formed a bond of 1.37 Å. At a charge of +3, with two unpaired electrons and 66% of the atoms' spin on two O, it has 5 O at 2.27 to 2.68 Å, where Bi had 5 O at 2.09 to 2.64 Å (of which 1 O is now 3.01 Å away), and lies 0.7 Å off the site, and one O atom has moved 1.8 Å off its site, and two O have formed a bond of 1.32 Å.", "At a charge of +3, DD-RSH-CAM leaves a force of 3.6 eV/Å, net of any in the perfect cell, on an atom, so that state might gain up to some tenths of an eV by relaxing.", "In r²SCAN another spin lay about as low at a charge of +3. The hybrid wasn't run with that spin, so such a charge may be more stable than it seems here.", "The remaining notes are on the crystal's structure and ground state.", "The ground state's band edges weren't searched for again with spin–orbit coupling, so its gap with that may be too wide.", "Without spin–orbit coupling, a wide gap in r²SCAN of an oxide of Bi is typically within about 10% of the measured edge of absorption."]}, "run_times": {"this_property": ["Our DFT code, r²SCAN DFPT permittivity and Born charges with their ground state (55 atoms, 15 k-points, further k-points of its own for the field's response): 1.9 min on 16 vCPUs (AMD EPYC).", "Our DFT code, RPA@r²SCAN dielectric matrix at one q-point with its ground state (55 atoms, 3 k-points, 3,413 empty bands, 100 eV screening cutoff): 12 min on 16 vCPUs (AMD EPYC).", "Our DFT code, DD-RSH-CAM single point (55 atoms, 15 k-points): 7.7 min on 32 vCPUs (AMD EPYC).", "Our DFT code, DD-RSH-CAM's screened stand-in single point with band energies (55 atoms, 15 k-points, bands at 3 k-points): 10 min on 32 vCPUs (AMD EPYC).", "Our DFT code, r²SCAN single point (55 atoms, 60 k-points): 39 s on 16 vCPUs (AMD EPYC).", "Our DFT code, HSE06 single point with band energies (55 atoms, 15 k-points, bands at 3 k-points): 7.6 min on 32 vCPUs (AMD EPYC).", "Our DFT code, r²SCAN single point with band energies (55 atoms, 25 k-points, bands at 4 k-points): 28 s on 16 vCPUs (AMD EPYC).", "Our DFT code, r²SCAN DFPT Γ-point phonons, permittivity and Born charges with their ground state (55 atoms, 15 k-points, further k-points of its own for the field's response): 10 min on 16 vCPUs (AMD EPYC).", "Our DFT code, r²SCAN DFPT Γ-point phonons with their ground state (55 atoms, 60 k-points): 51 min on 16 vCPUs (AMD EPYC).", "pydefect, finite-size charge corrections, 35 runs: 2 to 9 s each on 4 vCPUs, summing to 2.0 min.", "Its runs, timed or not, include those on the perfect crystal, and the semilocal search for the defect's structures."]}}